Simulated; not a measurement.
{"material": "amorphous Si₀.₆Hf₀.₄O₂ on 4H-SiC", "family": "amorphous insulators on GaN and silicon carbide", "design": {"channel": "4H-SiC", "host": "Si", "guest": "Hf", "share": 0.4, "nitrogen": 0}, "what": "one periodic stack of amorphous Si₀.₆Hf₀.₄O₂ and 4H-SiC(0001), with two interfaces", "formula": "Hf14C120H24O82Si141", "method": "Quenched from the melt with the learned potential PET-MAD, and partly relaxed in r²SCAN with the channel's inner planes held. The barriers use this stack's line-up, HSE06 edges for the channel, and dielectric-dependent PBE0 edges for the vibrating glass. The channel is two mirrored halves, whose backs are capped with hydrogen and face each other across a gap.", "check_against_measurements": {"summary": "Barriers for holes were compared with 18 photoemission values from three groups, mostly of simple oxides on GaN. A change of insulator within one group's values was 0.63 eV off, against 1.03 eV for predicting no change, but among the metal oxides alone it was hardly better than predicting no change. Barriers for electrons failed the same check (1.6 eV off, no better than no change), and oxynitrides, the interface's own dipole and the other properties are unchecked.", "properties": {"barrier for holes": {"bar": "missed, with an error in a change of 0.63 eV, where 0.5 was allowed and predicting no change gives 1.03", "least_change_taken_as_resolved": "0.65 eV"}}, "failed": {"barrier for electrons": "an error in a change of 1.63 eV, against a bar of 0.50 and 1.60 for predicting no change"}}, "known_limit": "Against 12 measured cases on GaN and SiC, ten of this method's conduction edges were within about 0.8 eV, as often high as low. MgO's was about 3 eV too low, and that of an oxide of Al and Ti 1.5 eV too high. So a change in the barrier for electrons between insulators was no better than predicting none.", "caveats": ["By our own rule, a cell is partly crystallised if its cations' strongest Bragg peak is over half a perfect crystal's. Glassy ones have 0.15 to 0.4 of it, and some lie between.", "The hybrid's gaps of these glasses can miss those of real films by about 2 eV either way. Silica's is 9.9 eV against a measured 8.9 (Afanas'ev and Stesmans, 2000), and MgO's barriers on GaN are 2.3 eV for holes and 0.1 for electrons, against a measured 1.2 and 2.8 (Supardan and colleagues, 2019)."], "against_photoemission": "This very pair wasn't compared. In the check's SiO₂ on 4H-SiC, the insulator's conduction edge over the channel's valence edge is 0.13 eV above one group's measured value, and the barrier for holes is 0.88 eV above one group's measured value. This design may miss by another amount.", "quench_ps": 13.8, "partly_crystallised": false, "strongest_bragg_peak_of_the_cations": 0.309, "barriers_ev": {"electrons": 1.426, "holes": 3.417}, "r2scan_gap_at_one_k_point_ev": 3.109, "largest_force_left_ev_angstrom": 0.786, "structure_from_learned_potential": {"lattice_angstrom": [[9.228, 5.328, 0.0], [-9.228, 5.328, 0.0], [0.0, 0.0, 46.898]], "sites_fractional": [["Si", 0.002, 0.5066, 0.5826], ["Si", 0.1634, 0.8352, 0.581], ["Si", 0.0022, 0.0098, 0.5841], ["Si", 0.1663, 0.3389, 0.5844], ["Si", 0.3284, 0.6713, 0.5848], ["Si", 0.3346, 0.1632, 0.5859], ["Si", 0.4976, 0.5023, 0.585], ["Si", 0.6626, 0.8295, 0.5852], ["Si", 0.4986, 0.0024, 0.5838], ["Si", 0.6683, 0.3425, 0.5874], ["Si", 0.8393, 0.6753, 0.584], ["Si", 0.8295, 0.1724, 0.5838], ["C", 0.1663, 0.6696, 0.5689], ["C", 0.333, 0.0013, 0.5698], ["C", 0.1715, 0.173, 0.5717], ["C", 0.3332, 0.5053, 0.5717], ["C", 0.4995, 0.8348, 0.5716], ["C", 0.4987, 0.3353, 0.5728], ["C", 0.6669, 0.6668, 0.5713], ["C", 0.8293, 0.0015, 0.5723], ["C", 0.664, 0.173, 0.5715], ["C", 0.8335, 0.5052, 0.5714], ["C", 0.9991, 0.8416, 0.5698], ["C", 0.9992, 0.3363, 0.5702], ["Si", 0.1669, 0.6667, 0.5297], ["Si", 0.3336, 0.0007, 0.5302], ["Si", 0.1682, 0.1678, 0.5311], ["Si", 0.3333, 0.5009, 0.531], ["Si", 0.4998, 0.8334, 0.531], ["Si", 0.4997, 0.3334, 0.5316], ["Si", 0.6667, 0.6664, 0.5308], ["Si", 0.8321, 0.9998, 0.5312], ["Si", 0.6661, 0.1684, 0.5311], ["Si", 0.8328, 0.5004, 0.5309], ["Si", 0.9994, 0.8348, 0.5301], ["Si", 0.9999, 0.3337, 0.5304], ["C", 0.1667, 0.5, 0.5173], ["C", 0.3333, 0.8333, 0.5173], ["C", 0.1667, 1.0, 0.5173], ["C", 0.3333, 0.3333, 0.5173], ["C", 0.5, 0.6667, 0.5173], ["C", 0.5, 0.1667, 0.5173], ["C", 0.6667, 0.5, 0.5173], ["C", 0.8333, 0.8333, 0.5173], ["C", 0.6667, 1.0, 0.5173], ["C", 0.8333, 0.3333, 0.5173], ["C", 0.0, 0.6667, 0.5173], ["C", 0.0, 0.1667, 0.5173], ["Si", 0.1667, 0.5, 0.477], ["Si", 0.3333, 0.8333, 0.477], ["Si", 0.1667, 1.0, 0.477], ["Si", 0.3333, 0.3333, 0.477], ["Si", 0.5, 0.6667, 0.477], ["Si", 0.5, 0.1667, 0.477], ["Si", 0.6667, 0.5, 0.477], ["Si", 0.8333, 0.8333, 0.477], ["Si", 0.6667, 1.0, 0.477], ["Si", 0.8333, 0.3333, 0.477], ["Si", 0.0, 0.6667, 0.477], ["Si", 0.0, 0.1667, 0.477], ["C", 0.1667, 0.6667, 0.4635], ["C", 0.3333, 0.0, 0.4635], ["C", 0.1667, 0.1667, 0.4635], ["C", 0.3333, 0.5, 0.4635], ["C", 0.5, 0.8333, 0.4635], ["C", 0.5, 0.3333, 0.4635], ["C", 0.6667, 0.6667, 0.4635], ["C", 0.8333, 0.0, 0.4635], ["C", 0.6667, 0.1667, 0.4635], ["C", 0.8333, 0.5, 0.4635], ["C", 0.0, 0.8333, 0.4635], ["C", 0.0, 0.3333, 0.4635], ["Si", 0.1667, 0.6667, 0.4233], ["Si", 0.3333, 0.0, 0.4233], ["Si", 0.1667, 0.1667, 0.4233], ["Si", 0.3333, 0.5, 0.4233], ["Si", 0.5, 0.8333, 0.4233], ["Si", 0.5, 0.3333, 0.4233], ["Si", 0.6667, 0.6667, 0.4233], ["Si", 0.8333, 0.0, 0.4233], ["Si", 0.6667, 0.1667, 0.4233], ["Si", 0.8333, 0.5, 0.4233], ["Si", 0.0, 0.8333, 0.4233], ["Si", 0.0, 0.3333, 0.4233], ["C", 1.0, 0.5, 0.41], ["C", 0.1667, 0.8333, 0.41], ["C", 0.0, 0.0, 0.41], ["C", 0.1667, 0.3333, 0.41], ["C", 0.3333, 0.6667, 0.41], ["C", 0.3333, 0.1667, 0.41], ["C", 0.5, 0.5, 0.41], ["C", 0.6667, 0.8333, 0.41], ["C", 0.5, 1.0, 0.41], ["C", 0.6667, 0.3333, 0.41], ["C", 0.8333, 0.6667, 0.41], ["C", 0.8333, 0.1667, 0.41], ["Si", 1.0, 0.5, 0.3696], ["Si", 0.1667, 0.8333, 0.3696], ["Si", 0.0, 0.0, 0.3696], ["Si", 0.1667, 0.3333, 0.3696], ["Si", 0.3333, 0.6667, 0.3696], ["Si", 0.3333, 0.1667, 0.3696], ["Si", 0.5, 0.5, 0.3696], ["Si", 0.6667, 0.8333, 0.3696], ["Si", 0.5, 1.0, 0.3696], ["Si", 0.6667, 0.3333, 0.3696], ["Si", 0.8333, 0.6667, 0.3696], ["Si", 0.8333, 0.1667, 0.3696], ["C", 0.1667, 0.6667, 0.3561], ["C", 0.3333, 0.0, 0.3561], ["C", 0.1667, 0.1667, 0.3561], ["C", 0.3333, 0.5, 0.3561], ["C", 0.5, 0.8333, 0.3561], ["C", 0.5, 0.3333, 0.3561], ["C", 0.6667, 0.6667, 0.3561], ["C", 0.8333, 0.0, 0.3561], ["C", 0.6667, 0.1667, 0.3561], ["C", 0.8333, 0.5, 0.3561], ["C", 0.0, 0.8333, 0.3561], ["C", 0.0, 0.3333, 0.3561], ["H", 0.1667, 0.6667, 0.3333], ["H", 0.3333, 0.0, 0.3333], ["H", 0.1667, 0.1667, 0.3333], ["H", 0.3333, 0.5, 0.3333], ["H", 0.5, 0.8333, 0.3333], ["H", 0.5, 0.3333, 0.3333], ["H", 0.6667, 0.6667, 0.3333], ["H", 0.8333, 0.0, 0.3333], ["H", 0.6667, 0.1667, 0.3333], ["H", 0.8333, 0.5, 0.3333], ["H", 0.0, 0.8333, 0.3333], ["H", 0.0, 0.3333, 0.3333], ["Si", 0.0024, 0.5032, 0.0003], ["Si", 0.1687, 0.8363, 0.0001], ["Si", 0.9996, 0.9996, 0.0019], ["Si", 0.1604, 0.3303, 0.9993], ["Si", 0.3328, 0.6648, 0.0022], ["Si", 0.3344, 0.1688, 0.0011], ["Si", 0.495, 0.4973, 0.9982], ["Si", 0.6666, 0.8384, 0.9992], ["Si", 0.4987, 0.995, 0.9992], ["Si", 0.6622, 0.3337, 0.9991], ["Si", 0.836, 0.6683, 0.9967], ["Si", 0.8341, 0.1657, 0.0016], ["C", 0.1671, 0.6694, 0.0139], ["C", 0.3359, 0.0018, 0.0133], ["C", 0.1668, 0.1682, 0.0138], ["C", 0.3295, 0.4948, 0.0133], ["C", 0.5003, 0.8327, 0.0142], ["C", 0.4988, 0.3355, 0.0138], ["C", 0.6662, 0.6671, 0.0103], ["C", 0.8328, 0.9991, 0.0145], ["C", 0.6651, 0.166, 0.0123], ["C", 0.8325, 0.501, 0.0119], ["C", 0.9988, 0.8311, 0.0133], ["C", 0.9994, 0.3348, 0.0138], ["Si", 0.1665, 0.6674, 0.0539], ["Si", 0.3341, 0.0003, 0.0536], ["Si", 0.167, 0.1676, 0.0539], ["Si", 0.3326, 0.4982, 0.0536], ["Si", 0.5005, 0.8336, 0.0539], ["Si", 0.4998, 0.3341, 0.0537], ["Si", 0.6668, 0.6667, 0.0524], ["Si", 0.8328, 0.9994, 0.0541], ["Si", 0.6659, 0.1665, 0.0532], ["Si", 0.8331, 0.5007, 0.0529], ["Si", 0.9992, 0.8321, 0.0535], ["Si", 0.0003, 0.3339, 0.0539], ["C", 0.1667, 0.5, 0.067], ["C", 0.3333, 0.8333, 0.067], ["C", 0.1667, 1.0, 0.067], ["C", 0.3333, 0.3333, 0.067], ["C", 0.5, 0.6667, 0.067], ["C", 0.5, 0.1667, 0.067], ["C", 0.6667, 0.5, 0.067], ["C", 0.8333, 0.8333, 0.067], ["C", 0.6667, 1.0, 0.067], ["C", 0.8333, 0.3333, 0.067], ["C", 0.0, 0.6667, 0.067], ["C", 0.0, 0.1667, 0.067], ["Si", 0.1667, 0.5, 0.1074], ["Si", 0.3333, 0.8333, 0.1074], ["Si", 0.1667, 1.0, 0.1074], ["Si", 0.3333, 0.3333, 0.1074], ["Si", 0.5, 0.6667, 0.1074], ["Si", 0.5, 0.1667, 0.1074], ["Si", 0.6667, 0.5, 0.1074], ["Si", 0.8333, 0.8333, 0.1074], ["Si", 0.6667, 1.0, 0.1074], ["Si", 0.8333, 0.3333, 0.1074], ["Si", 0.0, 0.6667, 0.1074], ["Si", 0.0, 0.1667, 0.1074], ["C", 0.1667, 0.6667, 0.1208], ["C", 0.3333, 0.0, 0.1208], ["C", 0.1667, 0.1667, 0.1208], ["C", 0.3333, 0.5, 0.1208], ["C", 0.5, 0.8333, 0.1208], ["C", 0.5, 0.3333, 0.1208], ["C", 0.6667, 0.6667, 0.1208], ["C", 0.8333, 0.0, 0.1208], ["C", 0.6667, 0.1667, 0.1208], ["C", 0.8333, 0.5, 0.1208], ["C", 0.0, 0.8333, 0.1208], ["C", 0.0, 0.3333, 0.1208], ["Si", 0.1667, 0.6667, 0.1611], ["Si", 0.3333, 0.0, 0.1611], ["Si", 0.1667, 0.1667, 0.1611], ["Si", 0.3333, 0.5, 0.1611], ["Si", 0.5, 0.8333, 0.1611], ["Si", 0.5, 0.3333, 0.1611], ["Si", 0.6667, 0.6667, 0.1611], ["Si", 0.8333, 0.0, 0.1611], ["Si", 0.6667, 0.1667, 0.1611], ["Si", 0.8333, 0.5, 0.1611], ["Si", 0.0, 0.8333, 0.1611], ["Si", 0.0, 0.3333, 0.1611], ["C", 1.0, 0.5, 0.1744], ["C", 0.1667, 0.8333, 0.1744], ["C", 0.0, 0.0, 0.1744], ["C", 0.1667, 0.3333, 0.1744], ["C", 0.3333, 0.6667, 0.1744], ["C", 0.3333, 0.1667, 0.1744], ["C", 0.5, 0.5, 0.1744], ["C", 0.6667, 0.8333, 0.1744], ["C", 0.5, 1.0, 0.1744], ["C", 0.6667, 0.3333, 0.1744], ["C", 0.8333, 0.6667, 0.1744], ["C", 0.8333, 0.1667, 0.1744], ["Si", 1.0, 0.5, 0.2148], ["Si", 0.1667, 0.8333, 0.2148], ["Si", 0.0, 0.0, 0.2148], ["Si", 0.1667, 0.3333, 0.2148], ["Si", 0.3333, 0.6667, 0.2148], ["Si", 0.3333, 0.1667, 0.2148], ["Si", 0.5, 0.5, 0.2148], ["Si", 0.6667, 0.8333, 0.2148], ["Si", 0.5, 1.0, 0.2148], ["Si", 0.6667, 0.3333, 0.2148], ["Si", 0.8333, 0.6667, 0.2148], ["Si", 0.8333, 0.1667, 0.2148], ["C", 0.1667, 0.6667, 0.2282], ["C", 0.3333, 0.0, 0.2282], ["C", 0.1667, 0.1667, 0.2282], ["C", 0.3333, 0.5, 0.2282], ["C", 0.5, 0.8333, 0.2282], ["C", 0.5, 0.3333, 0.2282], ["C", 0.6667, 0.6667, 0.2282], ["C", 0.8333, 0.0, 0.2282], ["C", 0.6667, 0.1667, 0.2282], ["C", 0.8333, 0.5, 0.2282], ["C", 0.0, 0.8333, 0.2282], ["C", 0.0, 0.3333, 0.2282], ["H", 0.1667, 0.6667, 0.251], ["H", 0.3333, 0.0, 0.251], ["H", 0.1667, 0.1667, 0.251], ["H", 0.3333, 0.5, 0.251], ["H", 0.5, 0.8333, 0.251], ["H", 0.5, 0.3333, 0.251], ["H", 0.6667, 0.6667, 0.251], ["H", 0.8333, 0.0, 0.251], ["H", 0.6667, 0.1667, 0.251], ["H", 0.8333, 0.5, 0.251], ["H", 0.0, 0.8333, 0.251], ["H", 0.0, 0.3333, 0.251], ["O", 0.5424, 0.1355, 0.8634], ["O", 0.4509, 0.3486, 0.6855], ["O", 0.5216, 0.2524, 0.7408], ["Si", 0.9958, 0.0489, 0.6521], ["Hf", 0.4434, 0.4517, 0.8677], ["Si", 0.8887, 0.6851, 0.927], ["O", 0.9721, 0.004, 0.7603], ["O", 0.2936, 0.9088, 0.6591], ["Si", 0.1021, 0.923, 0.69], ["O", 0.0132, 0.5173, 0.6175], ["O", 0.9438, 0.6153, 0.8137], ["O", 0.7917, 0.3606, 0.8554], ["Hf", 0.6188, 0.3677, 0.6643], ["Hf", 0.2277, 0.0381, 0.8707], ["O", 0.3031, 0.1978, 0.8426], ["O", 0.3344, 0.6532, 0.9684], ["O", 0.0094, 0.7649, 0.6688], ["Si", 0.0518, 0.0178, 0.7899], ["O", 0.5821, 0.6561, 0.8679], ["O", 0.3314, 0.1682, 0.9656], ["O", 0.7967, 0.9008, 0.8878], ["O", 0.6284, 0.3157, 0.9094], ["O", 0.4805, 0.6783, 0.6647], ["O", 0.3071, 0.1113, 0.9108], ["Si", 0.5738, 0.6552, 0.6409], ["O", 0.1335, 0.0549, 0.6685], ["O", 0.0175, 0.5121, 0.966], ["Hf", 0.3704, 0.5746, 0.934], ["Hf", 0.9924, 0.3347, 0.6409], ["Hf", 0.9785, 0.6469, 0.7629], ["O", 0.6738, 0.3644, 0.622], ["O", 0.0147, 0.0366, 0.6183], ["O", 0.1808, 0.7679, 0.7743], ["O", 0.4954, 0.5128, 0.6206], ["O", 0.1337, 0.3172, 0.9631], ["O", 0.8478, 0.1589, 0.9671], ["Si", 0.5815, 0.9166, 0.9424], ["Si", 0.4044, 0.0492, 0.6408], ["Hf", 0.1732, 0.7062, 0.6438], ["O", 0.2398, 0.9941, 0.7111], ["O", 0.6387, 0.3352, 0.9652], ["O", 0.0112, 0.0082, 0.9676], ["Si", 0.9281, 0.0666, 0.8882], ["O", 0.2623, 0.3062, 0.736], ["Hf", 0.7162, 0.2053, 0.8924], ["O", 0.8495, 0.7325, 0.8531], ["O", 0.185, 0.5475, 0.9194], ["O", 0.0263, 0.6114, 0.7233], ["O", 0.8485, 0.675, 0.9612], ["O", 0.2321, 0.1131, 0.7876], ["O", 0.2647, 0.4548, 0.8587], ["O", 0.516, 0.8649, 0.7065], ["O", 0.2514, 0.5334, 0.7616], ["Si", 0.2586, 0.4532, 0.733], ["O", 0.6464, 0.7968, 0.6201], ["O", 0.1318, 0.8511, 0.8491], ["O", 0.6921, 0.6191, 0.6598], ["Si", 0.2306, 0.4781, 0.8263], ["O", 0.0647, 0.0637, 0.8737], ["O", 0.5192, 0.8668, 0.7628], ["O", 0.6633, 0.0488, 0.9203], ["O", 0.49, 0.0004, 0.6184], ["O", 0.0236, 0.5013, 0.6694], ["Si", 0.0277, 0.5007, 0.9317], ["O", 0.9329, 0.3254, 0.9249], ["Si", 0.7477, 0.7378, 0.8786], ["O", 0.4973, 0.9736, 0.9643], ["Si", 0.9788, 0.2239, 0.9444], ["Hf", 0.7176, 0.2979, 0.7355], ["O", 0.8307, 0.1926, 0.6182], ["O", 0.5655, 0.3934, 0.8466], ["O", 0.4948, 0.7734, 0.9225], ["O", 0.3234, 0.648, 0.8179], ["Si", 0.4212, 0.7041, 0.6942], ["Si", 0.9803, 0.7648, 0.8317], ["O", 0.7432, 0.379, 0.697], ["O", 0.5174, 0.1576, 0.664], ["O", 0.256, 0.6781, 0.6885], ["O", 0.9955, 0.1209, 0.9211], ["Hf", 0.4894, 0.3124, 0.9357], ["O", 0.6588, 0.2605, 0.8103], ["O", 0.3444, 0.1389, 0.6207], ["O", 0.8612, 0.6969, 0.6189], ["O", 0.1145, 0.4208, 0.7145], ["O", 0.4011, 0.5793, 0.7162], ["O", 0.1553, 0.3478, 0.6192], ["O", 0.7498, 0.6505, 0.9073], ["O", 0.668, 0.8638, 0.9646], ["Si", 0.6188, 0.9326, 0.7346], ["O", 0.8573, 0.8888, 0.6586], ["O", 0.0183, 0.8427, 0.9164], ["O", 0.8488, 0.7198, 0.7528], ["O", 0.414, 0.4247, 0.9099], ["O", 0.1473, 0.8229, 0.6149], ["Hf", 0.8752, 0.4025, 0.815], ["O", 0.475, 0.4825, 0.9628], ["Si", 0.8623, 0.7438, 0.6514], ["Si", 0.0944, 0.5489, 0.701], ["Hf", 0.3578, 0.2124, 0.7165], ["O", 0.9417, 0.5725, 0.9179], ["O", 0.3101, 0.6774, 0.6195], ["Hf", 0.3335, 0.7225, 0.7795], ["O", 0.0607, 0.4102, 0.819], ["O", 0.8575, 0.4278, 0.7687], ["O", 0.7301, 0.8716, 0.7322], ["O", 0.965, 0.8904, 0.71], ["O", 0.1746, 0.8547, 0.9655], ["O", 0.2979, 0.3895, 0.8082], ["O", 0.9866, 0.8584, 0.8035], ["Hf", 0.153, 0.9966, 0.9424], ["Si", 0.2326, 0.2192, 0.8134], ["O", 0.0518, 0.1312, 0.8136], ["Si", 0.8759, 0.8696, 0.7387], ["Si", 0.6182, 0.2777, 0.8429], ["O", 0.8722, 0.1678, 0.8755], ["O", 0.7011, 0.1074, 0.7341], ["O", 0.9753, 0.1755, 0.6651]]}, "structure_after_r2scan": {"lattice_angstrom": [[9.228, 5.328, 0.0], [-9.228, 5.328, 0.0], [0.0, 0.0, 46.898]], "sites_fractional": [["Si", 0.9995, 0.5028, 0.5834], ["Si", 0.163, 0.8335, 0.5813], ["Si", 0.0008, 0.0052, 0.5847], ["Si", 0.1641, 0.3349, 0.5844], ["Si", 0.3272, 0.668, 0.5852], ["Si", 0.3321, 0.1619, 0.5851], ["Si", 0.496, 0.5002, 0.5843], ["Si", 0.663, 0.8276, 0.5853], ["Si", 0.4941, 0.998, 0.5847], ["Si", 0.6669, 0.3394, 0.5865], ["Si", 0.8362, 0.6724, 0.5827], ["Si", 0.8284, 0.1695, 0.5844], ["C", 0.1641, 0.6668, 0.5695], ["C", 0.3318, 0.9995, 0.5698], ["C", 0.1685, 0.1694, 0.5717], ["C", 0.3308, 0.502, 0.5716], ["C", 0.4988, 0.8331, 0.5723], ["C", 0.4973, 0.3332, 0.5725], ["C", 0.6647, 0.6649, 0.5707], ["C", 0.8294, 0.9995, 0.5727], ["C", 0.6612, 0.1681, 0.5721], ["C", 0.8327, 0.5023, 0.5712], ["C", 0.9992, 0.8393, 0.5697], ["C", 0.9976, 0.3341, 0.5705], ["Si", 0.1663, 0.6661, 0.5301], ["Si", 0.3334, 0.0002, 0.5302], ["Si", 0.1674, 0.1671, 0.531], ["Si", 0.3326, 0.5004, 0.531], ["Si", 0.4998, 0.8332, 0.5313], ["Si", 0.4994, 0.333, 0.5314], ["Si", 0.6661, 0.6662, 0.5306], ["Si", 0.8323, 0.9994, 0.5313], ["Si", 0.6654, 0.1671, 0.5313], ["Si", 0.833, 0.4999, 0.5308], ["Si", 0.9999, 0.8348, 0.5301], ["Si", 0.9997, 0.3336, 0.5306], ["C", 0.1667, 0.5, 0.5173], ["C", 0.3333, 0.8333, 0.5173], ["C", 0.1667, 1.0, 0.5173], ["C", 0.3333, 0.3333, 0.5173], ["C", 0.5, 0.6667, 0.5173], ["C", 0.5, 0.1667, 0.5173], ["C", 0.6667, 0.5, 0.5173], ["C", 0.8333, 0.8333, 0.5173], ["C", 0.6667, 1.0, 0.5173], ["C", 0.8333, 0.3333, 0.5173], ["C", 0.0, 0.6667, 0.5173], ["C", 0.0, 0.1667, 0.5173], ["Si", 0.1667, 0.5, 0.477], ["Si", 0.3333, 0.8333, 0.477], ["Si", 0.1667, 1.0, 0.477], ["Si", 0.3333, 0.3333, 0.477], ["Si", 0.5, 0.6667, 0.477], ["Si", 0.5, 0.1667, 0.477], ["Si", 0.6667, 0.5, 0.477], ["Si", 0.8333, 0.8333, 0.477], ["Si", 0.6667, 1.0, 0.477], ["Si", 0.8333, 0.3333, 0.477], ["Si", 0.0, 0.6667, 0.477], ["Si", 0.0, 0.1667, 0.477], ["C", 0.1667, 0.6667, 0.4635], ["C", 0.3333, 0.0, 0.4635], ["C", 0.1667, 0.1667, 0.4635], ["C", 0.3333, 0.5, 0.4635], ["C", 0.5, 0.8333, 0.4635], ["C", 0.5, 0.3333, 0.4635], ["C", 0.6667, 0.6667, 0.4635], ["C", 0.8333, 0.0, 0.4635], ["C", 0.6667, 0.1667, 0.4635], ["C", 0.8333, 0.5, 0.4635], ["C", 0.0, 0.8333, 0.4635], ["C", 0.0, 0.3333, 0.4635], ["Si", 0.1667, 0.6667, 0.4233], ["Si", 0.3333, 0.0, 0.4233], ["Si", 0.1667, 0.1667, 0.4233], ["Si", 0.3333, 0.5, 0.4233], ["Si", 0.5, 0.8333, 0.4233], ["Si", 0.5, 0.3333, 0.4233], ["Si", 0.6667, 0.6667, 0.4233], ["Si", 0.8333, 0.0, 0.4233], ["Si", 0.6667, 0.1667, 0.4233], ["Si", 0.8333, 0.5, 0.4233], ["Si", 0.0, 0.8333, 0.4233], ["Si", 0.0, 0.3333, 0.4233], ["C", 1.0, 0.5, 0.41], ["C", 0.1667, 0.8333, 0.41], ["C", 0.0, 0.0, 0.41], ["C", 0.1667, 0.3333, 0.41], ["C", 0.3333, 0.6667, 0.41], ["C", 0.3333, 0.1667, 0.41], ["C", 0.5, 0.5, 0.41], ["C", 0.6667, 0.8333, 0.41], ["C", 0.5, 1.0, 0.41], ["C", 0.6667, 0.3333, 0.41], ["C", 0.8333, 0.6667, 0.41], ["C", 0.8333, 0.1667, 0.41], ["Si", 1.0, 0.5, 0.3696], ["Si", 0.1667, 0.8333, 0.3696], ["Si", 0.0, 0.0, 0.3696], ["Si", 0.1667, 0.3333, 0.3696], ["Si", 0.3333, 0.6667, 0.3696], ["Si", 0.3333, 0.1667, 0.3696], ["Si", 0.5, 0.5, 0.3696], ["Si", 0.6667, 0.8333, 0.3696], ["Si", 0.5, 1.0, 0.3696], ["Si", 0.6667, 0.3333, 0.3696], ["Si", 0.8333, 0.6667, 0.3696], ["Si", 0.8333, 0.1667, 0.3696], ["C", 0.1667, 0.6667, 0.3561], ["C", 0.3333, 0.0, 0.3561], ["C", 0.1667, 0.1667, 0.3561], ["C", 0.3333, 0.5, 0.3561], ["C", 0.5, 0.8333, 0.3561], ["C", 0.5, 0.3333, 0.3561], ["C", 0.6667, 0.6667, 0.3561], ["C", 0.8333, 0.0, 0.3561], ["C", 0.6667, 0.1667, 0.3561], ["C", 0.8333, 0.5, 0.3561], ["C", 0.0, 0.8333, 0.3561], ["C", 0.0, 0.3333, 0.3561], ["H", 0.1667, 0.6667, 0.3333], ["H", 0.3333, 0.0, 0.3333], ["H", 0.1667, 0.1667, 0.3333], ["H", 0.3333, 0.5, 0.3333], ["H", 0.5, 0.8333, 0.3333], ["H", 0.5, 0.3333, 0.3333], ["H", 0.6667, 0.6667, 0.3333], ["H", 0.8333, 0.0, 0.3333], ["H", 0.6667, 0.1667, 0.3333], ["H", 0.8333, 0.5, 0.3333], ["H", 0.0, 0.8333, 0.3333], ["H", 0.0, 0.3333, 0.3333], ["Si", 0.0031, 0.5008, 0.0005], ["Si", 0.1692, 0.8348, 0.0003], ["Si", 0.0001, 0.998, 0.0019], ["Si", 0.1614, 0.3288, 0.9997], ["Si", 0.3337, 0.6635, 0.0018], ["Si", 0.3353, 0.1674, 0.0012], ["Si", 0.4961, 0.4962, 0.9984], ["Si", 0.6671, 0.8365, 0.9993], ["Si", 0.4998, 0.9939, 0.9991], ["Si", 0.6637, 0.3324, 0.9993], ["Si", 0.8369, 0.6664, 0.9969], ["Si", 0.835, 0.164, 0.0015], ["C", 0.1679, 0.6677, 0.0136], ["C", 0.3368, 0.0005, 0.0132], ["C", 0.1674, 0.1667, 0.0138], ["C", 0.3303, 0.4939, 0.0133], ["C", 0.5005, 0.8313, 0.0141], ["C", 0.4998, 0.3342, 0.0137], ["C", 0.6674, 0.6659, 0.0102], ["C", 0.8333, 0.9976, 0.0144], ["C", 0.6662, 0.1647, 0.0121], ["C", 0.8338, 0.4998, 0.0118], ["C", 0.9992, 0.8298, 0.0133], ["C", 0.9997, 0.333, 0.0138], ["Si", 0.1668, 0.6672, 0.0538], ["Si", 0.3344, 0.0, 0.0536], ["Si", 0.1671, 0.1674, 0.0539], ["Si", 0.3325, 0.4979, 0.0536], ["Si", 0.5003, 0.8333, 0.0538], ["Si", 0.4997, 0.3338, 0.0537], ["Si", 0.667, 0.6665, 0.0524], ["Si", 0.8329, 0.999, 0.0541], ["Si", 0.6662, 0.1661, 0.0531], ["Si", 0.8333, 0.5004, 0.0529], ["Si", 0.9991, 0.8318, 0.0535], ["Si", 0.0002, 0.3334, 0.0539], ["C", 0.1667, 0.5, 0.067], ["C", 0.3333, 0.8333, 0.067], ["C", 0.1667, 1.0, 0.067], ["C", 0.3333, 0.3333, 0.067], ["C", 0.5, 0.6667, 0.067], ["C", 0.5, 0.1667, 0.067], ["C", 0.6667, 0.5, 0.067], ["C", 0.8333, 0.8333, 0.067], ["C", 0.6667, 1.0, 0.067], ["C", 0.8333, 0.3333, 0.067], ["C", 0.0, 0.6667, 0.067], ["C", 0.0, 0.1667, 0.067], ["Si", 0.1667, 0.5, 0.1074], ["Si", 0.3333, 0.8333, 0.1074], ["Si", 0.1667, 1.0, 0.1074], ["Si", 0.3333, 0.3333, 0.1074], ["Si", 0.5, 0.6667, 0.1074], ["Si", 0.5, 0.1667, 0.1074], ["Si", 0.6667, 0.5, 0.1074], ["Si", 0.8333, 0.8333, 0.1074], ["Si", 0.6667, 1.0, 0.1074], ["Si", 0.8333, 0.3333, 0.1074], ["Si", 0.0, 0.6667, 0.1074], ["Si", 0.0, 0.1667, 0.1074], ["C", 0.1667, 0.6667, 0.1208], ["C", 0.3333, 0.0, 0.1208], ["C", 0.1667, 0.1667, 0.1208], ["C", 0.3333, 0.5, 0.1208], ["C", 0.5, 0.8333, 0.1208], ["C", 0.5, 0.3333, 0.1208], ["C", 0.6667, 0.6667, 0.1208], ["C", 0.8333, 0.0, 0.1208], ["C", 0.6667, 0.1667, 0.1208], ["C", 0.8333, 0.5, 0.1208], ["C", 0.0, 0.8333, 0.1208], ["C", 0.0, 0.3333, 0.1208], ["Si", 0.1667, 0.6667, 0.1611], ["Si", 0.3333, 0.0, 0.1611], ["Si", 0.1667, 0.1667, 0.1611], ["Si", 0.3333, 0.5, 0.1611], ["Si", 0.5, 0.8333, 0.1611], ["Si", 0.5, 0.3333, 0.1611], ["Si", 0.6667, 0.6667, 0.1611], ["Si", 0.8333, 0.0, 0.1611], ["Si", 0.6667, 0.1667, 0.1611], ["Si", 0.8333, 0.5, 0.1611], ["Si", 0.0, 0.8333, 0.1611], ["Si", 0.0, 0.3333, 0.1611], ["C", 1.0, 0.5, 0.1744], ["C", 0.1667, 0.8333, 0.1744], ["C", 0.0, 0.0, 0.1744], ["C", 0.1667, 0.3333, 0.1744], ["C", 0.3333, 0.6667, 0.1744], ["C", 0.3333, 0.1667, 0.1744], ["C", 0.5, 0.5, 0.1744], ["C", 0.6667, 0.8333, 0.1744], ["C", 0.5, 1.0, 0.1744], ["C", 0.6667, 0.3333, 0.1744], ["C", 0.8333, 0.6667, 0.1744], ["C", 0.8333, 0.1667, 0.1744], ["Si", 1.0, 0.5, 0.2148], ["Si", 0.1667, 0.8333, 0.2148], ["Si", 0.0, 0.0, 0.2148], ["Si", 0.1667, 0.3333, 0.2148], ["Si", 0.3333, 0.6667, 0.2148], ["Si", 0.3333, 0.1667, 0.2148], ["Si", 0.5, 0.5, 0.2148], ["Si", 0.6667, 0.8333, 0.2148], ["Si", 0.5, 1.0, 0.2148], ["Si", 0.6667, 0.3333, 0.2148], ["Si", 0.8333, 0.6667, 0.2148], ["Si", 0.8333, 0.1667, 0.2148], ["C", 0.1667, 0.6667, 0.2282], ["C", 0.3333, 0.0, 0.2282], ["C", 0.1667, 0.1667, 0.2282], ["C", 0.3333, 0.5, 0.2282], ["C", 0.5, 0.8333, 0.2282], ["C", 0.5, 0.3333, 0.2282], ["C", 0.6667, 0.6667, 0.2282], ["C", 0.8333, 0.0, 0.2282], ["C", 0.6667, 0.1667, 0.2282], ["C", 0.8333, 0.5, 0.2282], ["C", 0.0, 0.8333, 0.2282], ["C", 0.0, 0.3333, 0.2282], ["H", 0.1667, 0.6667, 0.251], ["H", 0.3333, 0.0, 0.251], ["H", 0.1667, 0.1667, 0.251], ["H", 0.3333, 0.5, 0.251], ["H", 0.5, 0.8333, 0.251], ["H", 0.5, 0.3333, 0.251], ["H", 0.6667, 0.6667, 0.251], ["H", 0.8333, 0.0, 0.251], ["H", 0.6667, 0.1667, 0.251], ["H", 0.8333, 0.5, 0.251], ["H", 0.0, 0.8333, 0.251], ["H", 0.0, 0.3333, 0.251], ["O", 0.5655, 0.1402, 0.8628], ["O", 0.5144, 0.3765, 0.6918], ["O", 0.6209, 0.2808, 0.7422], ["Si", 0.0022, 0.0364, 0.6534], ["Hf", 0.4674, 0.4531, 0.8675], ["Si", 0.8959, 0.6819, 0.9274], ["O", 0.0544, 0.0083, 0.7564], ["O", 0.2727, 0.9195, 0.6639], ["Si", 0.1917, 0.9737, 0.689], ["O", 0.0098, 0.51, 0.6191], ["O", 0.9828, 0.6284, 0.8133], ["O", 0.818, 0.3699, 0.8568], ["Hf", 0.6497, 0.3675, 0.6637], ["Hf", 0.246, 0.0477, 0.8712], ["O", 0.3178, 0.2219, 0.8461], ["O", 0.3388, 0.6516, 0.9679], ["O", 0.9891, 0.6997, 0.6637], ["Si", 0.105, 0.031, 0.789], ["O", 0.6095, 0.6564, 0.8643], ["O", 0.3334, 0.1673, 0.9656], ["O", 0.8109, 0.8966, 0.8876], ["O", 0.6313, 0.3099, 0.9094], ["O", 0.4852, 0.6722, 0.6644], ["O", 0.3139, 0.1097, 0.9112], ["Si", 0.579, 0.6504, 0.6402], ["O", 0.1537, 0.0727, 0.6689], ["O", 0.0204, 0.5066, 0.9661], ["Hf", 0.3778, 0.5743, 0.9339], ["Hf", 0.9949, 0.3223, 0.6425], ["Hf", 0.0259, 0.6432, 0.7642], ["O", 0.6754, 0.36, 0.6211], ["O", 0.0126, 0.0234, 0.6193], ["O", 0.2301, 0.7838, 0.7704], ["O", 0.4934, 0.5111, 0.6197], ["O", 0.1361, 0.314, 0.9632], ["O", 0.8509, 0.1554, 0.9669], ["Si", 0.584, 0.915, 0.9425], ["Si", 0.3946, 0.0525, 0.6405], ["Hf", 0.161, 0.6928, 0.6434], ["O", 0.3142, 0.0606, 0.7123], ["O", 0.6423, 0.3342, 0.9652], ["O", 0.0121, 0.0061, 0.9674], ["Si", 0.9389, 0.0634, 0.8879], ["O", 0.3493, 0.3488, 0.7455], ["Hf", 0.7313, 0.2077, 0.8935], ["O", 0.8807, 0.7369, 0.8532], ["O", 0.1894, 0.5399, 0.9195], ["O", 0.034, 0.5538, 0.7247], ["O", 0.8503, 0.6707, 0.9612], ["O", 0.2856, 0.128, 0.7923], ["O", 0.3055, 0.486, 0.8587], ["O", 0.5872, 0.8814, 0.7042], ["O", 0.3083, 0.5691, 0.7617], ["Si", 0.3294, 0.4806, 0.736], ["O", 0.6524, 0.7961, 0.6204], ["O", 0.1643, 0.8614, 0.8496], ["O", 0.6923, 0.6079, 0.6581], ["Si", 0.2752, 0.5079, 0.8261], ["O", 0.075, 0.0611, 0.8729], ["O", 0.5893, 0.8797, 0.7599], ["O", 0.6716, 0.0467, 0.9203], ["O", 0.4703, 0.9874, 0.6198], ["O", 0.0901, 0.5006, 0.6707], ["Si", 0.0335, 0.496, 0.9321], ["O", 0.9371, 0.3205, 0.9248], ["Si", 0.7696, 0.7369, 0.8774], ["O", 0.5001, 0.9735, 0.964], ["Si", 0.9831, 0.2186, 0.9447], ["Hf", 0.8079, 0.3177, 0.7311], ["O", 0.8313, 0.1904, 0.6187], ["O", 0.5888, 0.395, 0.845], ["O", 0.4958, 0.7739, 0.922], ["O", 0.3697, 0.6759, 0.8162], ["Si", 0.467, 0.7183, 0.6959], ["Si", 0.0136, 0.7753, 0.832], ["O", 0.79, 0.3536, 0.6895], ["O", 0.5112, 0.1603, 0.6629], ["O", 0.3012, 0.6984, 0.6977], ["O", 0.0047, 0.1197, 0.9208], ["Hf", 0.4945, 0.3111, 0.9362], ["O", 0.6958, 0.2659, 0.811], ["O", 0.3364, 0.1379, 0.6202], ["O", 0.8553, 0.6971, 0.6168], ["O", 0.1863, 0.4252, 0.7156], ["O", 0.4688, 0.6041, 0.7184], ["O", 0.151, 0.3366, 0.6193], ["O", 0.7606, 0.6448, 0.9062], ["O", 0.6679, 0.8599, 0.9646], ["Si", 0.6944, 0.946, 0.7321], ["O", 0.8779, 0.8734, 0.6622], ["O", 0.0235, 0.8402, 0.9169], ["O", 0.9062, 0.7216, 0.7513], ["O", 0.4295, 0.4295, 0.9094], ["O", 0.1576, 0.8264, 0.6157], ["Hf", 0.9101, 0.4109, 0.8165], ["O", 0.4772, 0.4809, 0.9629], ["Si", 0.8663, 0.725, 0.6505], ["Si", 0.148, 0.544, 0.703], ["Hf", 0.4444, 0.2585, 0.7247], ["O", 0.9509, 0.5708, 0.9181], ["O", 0.3068, 0.6715, 0.6198], ["Hf", 0.3966, 0.7589, 0.7782], ["O", 0.1044, 0.4364, 0.8196], ["O", 0.9088, 0.4269, 0.7716], ["O", 0.8113, 0.8898, 0.7288], ["O", 0.0478, 0.8753, 0.7083], ["O", 0.1746, 0.8528, 0.9656], ["O", 0.3373, 0.4115, 0.8089], ["O", 0.0243, 0.8764, 0.8048], ["Hf", 0.1555, 0.9954, 0.9428], ["Si", 0.2664, 0.2403, 0.8141], ["O", 0.0886, 0.1514, 0.8083], ["Si", 0.9507, 0.8732, 0.7352], ["Si", 0.6476, 0.2839, 0.8428], ["O", 0.881, 0.1627, 0.8751], ["O", 0.7789, 0.122, 0.7322], ["O", 0.968, 0.1566, 0.6655]]}, "definitions": "The barrier for holes is the channel's valence edge less the insulator's, and that for electrons is the insulator's conduction edge less the channel's. By our own rule, the glass's valence edge passes over one filled level for every 20 anions, which in oxides usually puts it 0.2 to 0.7 eV under the highest, and with nitrogen can put it further. Its conduction edge passes over up to as many empty levels that are spread over fewer than ten atoms.", "run_times": ["r²SCAN and HSE06 on the channel's crystal (8 atoms): 8 s on 16 vCPUs (Intel Xeon).", "melt, quench and vibrations of the glass with PET-MAD, 6 runs (105 atoms): 2,410 to 2,754 s each on 4 vCPUs (AMD EPYC).", "r²SCAN relaxation of the glass in the DFT code, 6 runs (105 atoms): 123 to 707 s each on 16 vCPUs (AMD EPYC, Intel Xeon).", "levels of the glass in the DFT code, once with HSE06 and twice with dielectric-dependent PBE0, 6 runs (105 atoms): 325 to 522 s each on 16 vCPUs (AMD EPYC).", "melt and quench of the insulator on the channel with PET-MAD, 10 runs (285 atoms): 1,143 to 1,670 s each on 16 vCPUs (AMD EPYC).", "r²SCAN relaxation of the stack in the DFT code, 10 runs (381 atoms): 181 to 527 s each on 16 vCPUs (AMD EPYC, Intel Xeon)."]}